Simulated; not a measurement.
{"material": "P-3m1 Sb₂Te(0001) on Pnma Ni₂Si(101)", "family": "joints between two conductors", "design": {"substrate": "Ni2Si", "film": "Sb2Te", "fit": 1}, "method": "One abrupt interface between two stoichiometric slabs in vacuum, at 0 K, with the film strained to the substrate. Indices are on the axes of each space group's standard setting. Each crystal was relaxed beforehand in r²SCAN+rVV10 in VASP. The learned potential PET-MAD ranked its faces and endings, and with D3 chose the arrangement, and but for magnetic metals and some other magnets set the film's thinning and inner displacements and each slab's far face, which DFT holds as they are. r²SCAN+rVV10 in our DFT code (PAW, 480 eV, dipole correction) relaxed up to 6 Å on each side of the interface, and the same atoms of each slab alone, for up to three pairs of endings. The values are those of the pair with the highest work of separation less the cost of its two cuts, which is the potential's less what the bare slabs gain in DFT.", "check_against_measurements": {"summary": "The works were compared with published values for 30 pairs. The 6 pairs of solid elements, whose values rest on estimated surface energies, were 0.27 J/m² off (root mean square), but the 24 of a metal on a carbide, nitride or boride, mostly measured as liquid drops and then raised by 28% (the median by which the solid metals' calculated surface energies exceed their liquids' measured surface tensions), were 1.3 J/m² too high on average, and their differences hardly beat predicting none (1.15 against 1.26 J/m²). The work functions of 41 faces, nearly all of elements, were 0.31 eV off, and 0.11 eV too low on average. Works between other compounds, and the distance, are unchecked. About a fifth of the library was added after this comparison: most of its magnets, ordered alloys and semimetals, every crystal of over 24 atoms, and those with Pr, Nd or a noble gas.", "properties": {"work of separation": {"bar": "missed, with an error in a change of 1.18 J/m², against a bar of 0.45 and 1.44 for predicting no change", "least_change_taken_as_resolved": "1.45 J/m²"}, "contact potential": {"bar": "missed, with an error in a change of 0.41 eV, against a bar of 0.30 and 0.82 for predicting no change", "least_change_taken_as_resolved": "0.45 eV"}}}, "warnings": ["Nothing tests how far the two crystals would react in time, or whether this interface could be grown. Other faces, endings or oxygen contents can give very different values."], "caution": "Some of these results are doubtful; see the notes after them.", "substrate": {"formula": "Ni2Si", "space_group": "Pnma", "lattice_lengths_A": [4.913, 3.698, 6.996], "face": "(101)", "cells_in_the_ending": 1, "outer_planes_before_relaxing": "NiSi, Ni₂Si at 0.7 Å, Ni at 1.2 Å, NiSi at 2.2 Å", "on_the_relaxed_bare_face": "each element's outermost atom lies at a depth of 0.0 Å for Si and 0.2 Å for Ni", "bare_work_function_eV": 5.01}, "film": {"formula": "Sb2Te", "space_group": "P-3m1", "lattice_lengths_A": [4.316, 4.316, 17.768], "face": "(0001)", "cells_in_the_ending": 1, "outer_planes_before_relaxing": "Sb, Sb at 1.5 Å", "on_the_relaxed_bare_face": "each element's outermost atom lies at a depth of 0.0 Å for Sb and 8.0 Å for Te", "note": "The lattice lengths are the unstrained crystal's, and the bare levels the strained film's.", "bare_work_function_eV": 4.22}, "fit": "4 cells of Sb₂Te(0001) on 2 of Ni₂Si(101), with [1-100] along [010], in 63.2 Å² and 108 atoms; the film is strained by −1.0% and −1.1% in the plane and +1.8% along its normal", "values": {"work_of_separation_J_per_m2": 1.46, "shortest_distance_across_A": 2.45, "contact_potential_eV": -0.79}, "standard_errors": {"work_of_separation_J_per_m2": 0.01, "contact_potential_eV": 0.08, "shortest_distance_across_A": 0.03}, "definitions": {"work_of_separation_J_per_m2": "The energy to part the interface into two relaxed slabs, with the film still strained.", "shortest_distance_across_A": "The shortest distance between an atom of the substrate and one of the film.", "contact_potential_eV": "The film's work function less the substrate's, on the bare faces that join.", "standard_errors": "Rough allowances for tied endings, a field in a slab, charge in r²SCAN's bands or a semimetal's gap on the k-mesh. They aren't statistical, and leave out the method's own error."}, "search": ["the learned potential PET-MAD, with D3's dispersion, relaxed 48 placings of 6 pairs of endings, and has a work of separation of 1.67 J/m² for this one", "Ni₂Si ends, before relaxing and in one cell of its face, in NiSi, Ni₂Si at 0.7 Å, Ni at 1.2 Å, NiSi at 2.2 Å", "Sb₂Te ends, before relaxing and in one cell of its face, in Sb, Sb at 1.5 Å"], "other_endings": ["in the same DFT with Ni₂Si ending in NiSi, Ni₂ at 0.5 Å, NiSi at 1.0 Å, NiSi at 2.1 Å, which ranks 0.03 J/m² behind: contact potential −0.75 eV and work of separation 1.45 J/m², with a bare work function of 4.98 eV for Ni₂Si and Sb–Ni nearest across (its joined cell's furthest atom, of Sb, moved 0.33 Å)", "in the same DFT with Ni₂Si ending in NiSi, Ni₂ at 0.5 Å, NiSi at 1.0 Å, NiSi at 2.1 Å and Sb₂Te ending in Te, Sb at 1.7 Å, which ranks 0.32 J/m² behind: contact potential −0.71 eV and work of separation 1.15 J/m², with a bare work function of 4.98 eV for Ni₂Si, a bare work function of 4.27 eV for Sb₂Te and Te–Ni nearest across (its joined cell's furthest atom, of Te, moved 0.51 Å)", "another pair of endings ties with the first, in this ranking or in the potential's alone, so its values could have come first"], "bonding": "shortest distance across 2.45 Å (Sb–Ni, the film's atom first); contacts within 1.17 times their covalent radii and 0.7 Å of both atoms' shortest: Sb–Ni 17.4 per nm² at 2.45–2.89 Å, Sb–Si 3.2 per nm² at 2.70–2.71 Å", "structure": {"cell_A": [[7.396, 0.0, 0.0], [0.0, 8.549, 0.0], [0.0, 0.0, 43.2]], "symbols": "Si Ni Ni Ni Si Ni Ni Si Ni Ni Ni Si Si Ni Ni Ni Si Ni Ni Si Ni Ni Ni Si Si Ni Ni Ni Si Ni Ni Si Ni Ni Ni Si Si Ni Ni Ni Si Ni Ni Si Ni Ni Ni Si Si Ni Ni Ni Si Ni Ni Si Ni Ni Ni Si Si Ni Ni Ni Si Ni Ni Si Ni Ni Ni Si Te Sb Te Sb Te Sb Sb Sb Sb Te Sb Te Sb Te Sb Sb Sb Sb Te Sb Te Sb Te Sb Sb Sb Sb Te Sb Te Sb Te Sb Sb Sb Sb", "substrate_atoms": 72, "positions_from_the_learned_potential_A": [[0.93, 2.95, 7.57], [2.78, 1.34, 7.86], [0.93, 5.24, 8.17], [2.78, 7.26, 8.14], [0.93, 8.53, 8.2], [2.77, 3.58, 8.71], [0.92, 1.87, 9.61], [2.78, 5.61, 9.66], [0.93, 6.95, 9.97], [2.77, 0.25, 10.08], [0.93, 4.3, 10.46], [2.77, 2.56, 10.76], [0.92, 0.14, 11.45], [2.77, 6.95, 11.73], [0.92, 2.44, 12.13], [2.77, 4.38, 12.17], [0.93, 5.72, 12.34], [2.77, 0.79, 12.63], [0.92, 7.7, 13.53], [2.78, 2.76, 13.84], [0.92, 4.12, 14.02], [2.77, 6.04, 14.04], [0.92, 1.52, 14.42], [2.79, 8.34, 14.73], [0.93, 5.97, 15.38], [2.79, 4.2, 15.72], [0.93, 8.25, 16.07], [2.79, 1.59, 16.16], [0.93, 2.93, 16.35], [2.78, 6.59, 16.6], [0.95, 4.96, 17.41], [2.77, 8.54, 17.81], [0.93, 1.31, 18.0], [2.67, 3.26, 18.03], [0.93, 7.24, 18.31], [2.74, 5.62, 18.72], [4.62, 2.95, 7.57], [6.47, 1.34, 7.86], [4.62, 5.24, 8.17], [6.48, 7.26, 8.14], [4.63, 8.53, 8.2], [6.47, 3.58, 8.71], [4.62, 1.87, 9.61], [6.47, 5.61, 9.66], [4.62, 6.95, 9.97], [6.47, 0.25, 10.08], [4.62, 4.3, 10.46], [6.47, 2.56, 10.76], [4.62, 0.14, 11.45], [6.47, 6.95, 11.73], [4.62, 2.44, 12.13], [6.47, 4.38, 12.17], [4.62, 5.72, 12.34], [6.47, 0.79, 12.63], [4.62, 7.7, 13.53], [6.47, 2.76, 13.84], [4.62, 4.12, 14.0], [6.47, 6.05, 14.04], [4.62, 1.51, 14.43], [6.46, 8.35, 14.73], [4.62, 5.95, 15.38], [6.45, 4.2, 15.73], [4.62, 8.25, 16.15], [6.46, 1.61, 16.16], [4.62, 2.91, 16.42], [6.46, 6.59, 16.58], [4.58, 4.94, 17.45], [6.5, 8.53, 17.78], [4.64, 1.27, 18.13], [6.57, 3.3, 18.08], [4.61, 7.21, 18.52], [6.49, 5.57, 18.61], [3.59, 2.8, 35.63], [2.36, 4.94, 33.93], [1.12, 2.8, 31.95], [3.59, 2.8, 30.0], [2.36, 4.93, 28.29], [1.12, 2.8, 25.66], [3.64, 2.8, 24.09], [2.41, 5.12, 21.41], [0.94, 2.84, 20.0], [3.59, 7.07, 35.63], [2.36, 0.66, 33.93], [1.12, 7.07, 31.95], [3.59, 7.07, 30.0], [2.36, 0.66, 28.29], [1.12, 7.07, 25.66], [3.54, 7.09, 24.09], [2.26, 0.92, 21.95], [0.79, 7.34, 20.74], [7.28, 4.93, 35.63], [6.06, 7.08, 33.93], [4.82, 4.93, 31.95], [7.29, 4.93, 30.0], [6.06, 7.07, 28.29], [4.82, 4.93, 25.66], [7.27, 4.89, 24.09], [5.5, 6.17, 21.06], [4.6, 3.34, 19.6], [7.28, 0.66, 35.63], [6.06, 2.8, 33.93], [4.82, 0.66, 31.95], [7.29, 0.66, 30.0], [6.06, 2.8, 28.29], [4.82, 0.66, 25.66], [7.28, 0.68, 24.16], [6.15, 2.57, 22.05], [4.7, 0.38, 20.52]], "relaxed_positions_A": [[0.93, 2.95, 7.57], [2.78, 1.34, 7.86], [0.93, 5.24, 8.17], [2.78, 7.26, 8.14], [0.93, 8.53, 8.2], [2.77, 3.58, 8.71], [0.92, 1.87, 9.61], [2.78, 5.61, 9.66], [0.93, 6.95, 9.97], [2.77, 0.25, 10.08], [0.93, 4.3, 10.46], [2.77, 2.56, 10.76], [0.92, 0.14, 11.45], [2.77, 6.95, 11.73], [0.92, 2.44, 12.13], [2.77, 4.38, 12.17], [0.93, 5.72, 12.34], [2.77, 0.79, 12.63], [0.92, 7.7, 13.53], [2.78, 2.78, 13.8], [0.93, 4.14, 14.01], [2.77, 6.06, 14.08], [0.93, 1.56, 14.49], [2.78, 8.37, 14.73], [0.92, 5.9, 15.46], [2.8, 4.13, 15.73], [0.92, 8.19, 16.1], [2.79, 1.54, 16.24], [0.93, 2.91, 16.46], [2.77, 6.55, 16.65], [0.93, 4.94, 17.5], [2.75, 8.49, 17.86], [0.92, 1.28, 18.06], [2.68, 3.26, 18.08], [0.91, 7.23, 18.4], [2.73, 5.6, 18.79], [4.62, 2.95, 7.57], [6.47, 1.34, 7.86], [4.62, 5.24, 8.17], [6.48, 7.26, 8.14], [4.63, 8.53, 8.2], [6.47, 3.58, 8.71], [4.62, 1.87, 9.61], [6.47, 5.61, 9.66], [4.62, 6.95, 9.97], [6.47, 0.25, 10.08], [4.62, 4.3, 10.46], [6.47, 2.56, 10.76], [4.62, 0.14, 11.45], [6.47, 6.95, 11.73], [4.62, 2.44, 12.13], [6.47, 4.38, 12.17], [4.62, 5.72, 12.34], [6.47, 0.79, 12.63], [4.62, 7.71, 13.54], [6.47, 2.77, 13.81], [4.63, 4.15, 13.99], [6.47, 6.06, 14.09], [4.62, 1.57, 14.5], [6.46, 8.38, 14.73], [4.61, 5.89, 15.46], [6.45, 4.14, 15.74], [4.62, 8.2, 16.15], [6.46, 1.57, 16.23], [4.62, 2.87, 16.55], [6.45, 6.55, 16.64], [4.58, 4.93, 17.52], [6.48, 8.51, 17.82], [4.62, 1.22, 18.2], [6.55, 3.3, 18.11], [4.61, 7.21, 18.57], [6.48, 5.55, 18.7], [3.59, 2.72, 35.79], [2.36, 4.86, 34.09], [1.12, 2.72, 32.11], [3.59, 2.72, 30.17], [2.36, 4.86, 28.45], [1.12, 2.72, 25.83], [3.64, 2.72, 24.24], [2.4, 5.12, 21.44], [0.92, 2.87, 20.03], [3.59, 6.99, 35.79], [2.36, 0.59, 34.09], [1.12, 7.0, 32.11], [3.59, 7.0, 30.17], [2.36, 0.58, 28.45], [1.12, 6.99, 25.83], [3.56, 7.01, 24.26], [2.15, 0.94, 22.02], [0.73, 7.33, 20.84], [7.28, 4.86, 35.79], [6.06, 7.0, 34.09], [4.82, 4.86, 32.11], [7.29, 4.86, 30.17], [6.06, 7.0, 28.45], [4.82, 4.86, 25.83], [7.28, 4.84, 24.24], [5.46, 6.17, 21.13], [4.59, 3.27, 19.67], [7.28, 0.58, 35.79], [6.06, 2.73, 34.09], [4.82, 0.58, 32.11], [7.29, 0.58, 30.17], [6.06, 2.72, 28.45], [4.82, 0.58, 25.83], [7.3, 0.58, 24.31], [6.19, 2.34, 22.1], [4.59, 0.31, 20.6]], "largest_force_eV_per_A": 0.043}, "notes_on_the_results": {"warnings": ["Sb₂Te has few states at its Fermi level, which its faces, strain or doping can therefore move, and it's calculated without spin–orbit coupling. On this k-mesh its slab shows a gap of 0.16 eV, within which that level is unsure, and the standard errors allow half of it.", "The joined cell has rearranged, moving an atom of Sb in Sb₂Te by 1.7 Å, and another search could end elsewhere."]}, "run_times": ["structure search with the learned potential PET-MAD and D3 (108 atoms): 298 s on 16 vCPUs (AMD EPYC).", "r²SCAN+rVV10 relaxation of a slab in our DFT code, 7 runs (36 to 108 atoms): 21 to 188 s each on 16 vCPUs (AMD EPYC, Intel Xeon).", "r²SCAN+rVV10 single point of a slab in our DFT code, 3 runs (108 atoms): 266 to 410 s each on 60 vCPUs (AMD EPYC, Intel Xeon).", "r²SCAN+rVV10 single point of a slab in our DFT code, 4 runs (36 to 72 atoms): 88 to 309 s each on 16 vCPUs (AMD EPYC)."]}